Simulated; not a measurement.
{"kind": "the pinning of a ferroelectric domain wall by a point defect", "material": "PbTiO₃", "phase": "the tetragonal perovskite (P4mm), whose non-polar parent is cubic", "condition": "a bulk crystal with a and b held at SrTiO₃'s measured lattice constant (doi:10.1007/s002690000103) and c relaxed, as in an epitaxial film", "wall": "180° wall on (110)", "defect": "a vacancy of O, with a charge of +2", "site": "at (0.5, 0.5, 0) of the non-polar parent's cell", "method": "Plane-wave PAW DFT at 0 K, with no applied field and no zero-point energy, in our DFT code, whose builds are named with the runs below. The main method is r²SCAN+rVV10, on whose forces the structures were relaxed. The periodic cell has 220 sites and two walls, and is 30 Å long. Its vectors are held at the clean cell's, midway through a step. The defect repeats every 9.9 Å along the wall, one to 91 Å², and every energy is for that area. A uniform background balances its charge, with no correction. Its images make a charged sheet, whose field can attract a wall that is more polarisable than a domain. One wall was put at 4 places, 2.8 Å apart. At each, the defect began on its own site, wherever the switching had carried that, and its diffusion wasn't searched. Deep in a domain the defect lies 9.7 Å or more from either wall. Each time DFT relaxed it, the learned potential PET-MAD then relaxed 11 shaken copies, and DFT tried the lowest other forms that it found, and those from the wall's other places, if any. A wall's stated distance leaves out any slide or lean of under a fifth of a step. At its lowest place, the host's moves and any empty site count from a clean cell whose wall lies only about there, which can shift them by 0.1 Å or more. A climbing elastic band joins each place to the next. It began on the clean wall's path, and on another too where PET-MAD found a lower one from other orders of the moving rows. The values in r²SCAN, PBEsol, LDA and HSE06 are single points on the main method's structures, which tend to agree better than separate relaxations would. In one test such points' barriers in the LDA and HSE06 changed by 15 mJ/m² with the cell's length, or about a fifth of a typical 180° wall's. Our DFT code's energies are on a shifted 2×2×1 k-mesh, at a cutoff of 540 eV (510 in HSE06). Its search for lower electronic states was on for each of those points, which were closed shells, without spin.", "numerical_checks": "For 55 cases in AlN, GaN and ZnO, a cell of 1.5 or 2 times the area, with longer columns, changed 54 bindings by 0.012 eV on average (7% of their mean size, and 0.15 eV at most, though some under 0.04 eV rose by half or more), and one by 0.22 eV, or 46% (GaN's N vacancy with a charge of +3, which took another form in the wider cell). But the barrier through the defect, less the clean wall's, fell in 46 of the 47 that have one, on average by about 100% of its mean size, and in nine enough to change its sign. For three defects in PbTiO₃, at 2.25 times the area, those two changes were 27% and 87%. For six at HfO₂'s Pbca wall, at twice the area, they were 7% and 104%, and for a charged vacancy the second changed sign. At another of HfO₂'s (010) walls three bindings fell by 8 to 38%, most for a charged vacancy that had held the wall partway through a step. So barriers, and such bindings, hold only for the cell that is named. Other walls of fluorites, and the niobates, hadn't been compared so. In 16 cases VASP's bindings on the same structures differed by 4% on average. Three times as many shaken copies changed none of 15 defects in AlN, HfO₂ and PbTiO₃ by over 1 meV, but shakes can miss a lower form altogether. Only fluorites can have had such starts, and the method says if they did. ", "series": ["The 180° wall on (110), in PbTiO₃, a bulk crystal with a and b held at SrTiO₃'s measured lattice constant (doi:10.1007/s002690000103) and c relaxed, as in an epitaxial film, with a defect at (0.5, 0.5, 0) of the non-polar parent's cell, in a supercell of 220 sites, changing the defect"], "lab_check": "No measured barrier or binding energy was found, nor any directly measured wall energy, so those are unchecked. The check on walls' widths was missed. In the main method PbTiO₃'s 90° wall has a width 2ξ of 3.5 Å, against 10 to 15 Å imaged at room temperature (65 to 77% less), and its energy of 70 mJ/m² is 40% above an estimate from those images (both as quoted in arXiv:cond-mat/0109257). Its 180° wall on SrTiO₃'s lattice goes from −90% to +90% in 1.4 cells, against 2 to 3 (arXiv:2209.01912). BaTiO₃'s 90° wall couldn't be compared, since its unstrained tetragonal phase is unstable at 0 K. PbTiO₃'s c/a is 1.086 in the main method and 1.167 in plain r²SCAN, against 1.064 at room temperature (2 and 10% more; doi:10.1107/S2052520616005114). Fe paired with an oxygen vacancy pins walls more than Nb does, as the hardening of PZT suggests (PMC5458888).", "frame": "The wall lies in the xy plane, with the domain A above it and B below, and a step moves it upwards, so that B grows. From the non-polar parent, A's cations are shifted against its anions towards +x, and B's towards −x, and at a 90° wall both towards +z as well. A row is a line of atoms along x.", "meanings": "The binding energy is how far the lowest of the wall's places lies below the defect deep in the domain that it prefers. It's about zero or negative for a defect that repels the wall. The highest climb is the largest rise from any place to a later one as the wall passes, where steps beyond those calculated are taken to have the clean barrier.", "binding_energy_eV": {"r²SCAN+rVV10": 0.275, "r²SCAN": 0.279, "PBEsol": 0.246, "LDA": 0.26, "HSE06": 0.297}, "energy_deep_in_B_less_that_deep_in_A_eV": {"r²SCAN+rVV10": 0.0, "r²SCAN": 0.001, "PBEsol": 0.001, "LDA": 0.004, "HSE06": 0.003}, "clean_wall's_barrier_eV": {"r²SCAN+rVV10": 0.339, "r²SCAN": 0.353, "PBEsol": 0.33, "LDA": 0.373, "HSE06": 0.432}, "barrier_of_the_step_through_the_defect_upwards_and_downwards_eV": {"r²SCAN+rVV10": [0.028, 0.027], "r²SCAN": [0.03, 0.031], "PBEsol": [0.026, 0.026], "LDA": [0.046, 0.047], "HSE06": [0.047, 0.048]}, "highest_climb_to_pass_the_defect_upwards_and_downwards_eV": {"r²SCAN+rVV10": [0.615, 0.614], "r²SCAN": [0.633, 0.632], "PBEsol": [0.577, 0.576], "LDA": [0.637, 0.633], "HSE06": [0.731, 0.729]}, "agreement": "The methods agree on the sign of the defect's binding energy to the wall, and span 17% of the largest value. The methods agree on the sign of the barrier of the step through the defect, as the mean of its two directions, less the clean wall's, and span 21% of the largest value. The methods agree on the sign of the highest climb to pass the defect, in the harder direction, less the clean wall's barrier, and span 17% of the largest value.", "as_the_wall_passes": {"states": ["defect deep in A", "wall 4.1 Å below the defect", "top of band 1", "wall 1.4 Å below the defect", "top of band 2", "wall 1.4 Å above the defect", "top of band 3", "wall 4.1 Å above the defect", "defect deep in B"], "energies_eV": {"r²SCAN+rVV10": [0.0, -0.015, 0.19, -0.275, -0.248, -0.275, 0.19, -0.015, 0.0], "r²SCAN": [0.0, -0.015, 0.199, -0.279, -0.248, -0.279, 0.199, -0.015, 0.001], "PBEsol": [0.0, -0.012, 0.192, -0.246, -0.22, -0.246, 0.192, -0.012, 0.001], "LDA": [0.0, -0.009, 0.22, -0.259, -0.213, -0.26, 0.219, -0.01, 0.004], "HSE06": [0.0, -0.005, 0.26, -0.296, -0.249, -0.297, 0.26, -0.006, 0.003]}}, "in_r²SCAN+rVV10": {"clean_wall_energy_mJ_per_m2": 163, "single_domain": {"lattice_Å": {"a": 3.905, "c": 4.133}, "tensile_stress_GPa": {"a": 1.4, "c": 0.0}, "change_of_polarisation_as_the_wall_passes_by_Berry_phases_µC_per_cm2": 180.6}, "deep_in_A": {"a vacancy of O": {"distances_of_the_nearest_counter_ions_from_the_empty_site_Å": [2.34, 2.43, 2.82, 2.83, 2.88, 2.88]}, "furthest_move_of_a_host_atom": "Ti, by 0.56 Å"}, "deep_in_B": {"a vacancy of O": {"distances_of_the_nearest_counter_ions_from_the_empty_site_Å": [2.34, 2.43, 2.82, 2.83, 2.88, 2.88]}, "furthest_move_of_a_host_atom": "Ti, by 0.56 Å"}, "at_the_lowest_of_the_wall's_places": {"a vacancy of O": {"distances_of_the_nearest_counter_ions_from_the_empty_site_Å": [2.31, 2.47, 2.8, 2.85, 2.86, 2.86]}, "furthest_move_of_a_host_atom": "Ti, by 0.51 Å"}}, "from_the_last_filled_level_to_the_first_empty_one_on_the_k-mesh_deep_in_A_deep_in_B_and_at_the_lowest_place_eV": {"r²SCAN+rVV10": [2.21, 2.21, 2.19], "HSE06": [3.08, 3.08, 3.06], "with_the_walls_and_no_defect": {"r²SCAN+rVV10": 2.2, "HSE06": 3.07}}, "structure_in_r²SCAN+rVV10": {"about": "The atoms within 3.9 Å of the defect at the lowest of the wall's places, in Å from it.", "atoms": ["Ti -2.312 0.030 -0.048", "Ti 2.471 0.031 -0.035", "O -1.851 -1.311 -1.355", "O -1.851 1.376 -1.354", "O 1.958 -1.316 1.313", "O 1.958 1.380 1.314", "O -2.064 -1.329 1.332", "Pb 0.345 -2.779 0.022", "O -2.064 1.395 1.332", "Pb 0.442 0.030 2.820", "Pb -0.249 0.029 -2.848", "Pb 0.346 2.839 0.024", "O 2.144 -1.333 -1.364", "O 2.139 1.394 -1.362", "O -0.015 -2.725 2.724", "O -0.015 2.788 2.725"]}, "run_times": ["r²SCAN+rVV10 relaxation of the unit cell in our DFT code, with starts or steps proposed by the learned potential PET-MAD, and its Berry phases, 2 runs (5 atoms): 31 to 37 s each on 8 vCPUs (AMD EPYC).", "r²SCAN+rVV10 relaxations and elastic bands of a clean wall in our DFT code, with starts or steps proposed by the learned potential PET-MAD (55 atoms): 868 s on 8 vCPUs (AMD EPYC).", "r²SCAN+rVV10 single points in our DFT code, with a search for lower electronic states (55 atoms): 294 s on 8 vCPUs (AMD EPYC).", "r²SCAN+rVV10 relaxations and elastic bands of the clean wall in the defect's cell, in our DFT code, with starts or steps proposed by the learned potential PET-MAD (220 atoms): 3,392 s on 32 vCPUs (AMD EPYC).", "r²SCAN+rVV10 relaxations of the defect with the wall at one place, in our DFT code, with starts or steps proposed by the learned potential PET-MAD, 6 runs (219 atoms): 383 to 1,227 s each on 16 vCPUs (AMD EPYC, Intel Xeon).", "r²SCAN+rVV10 relaxations in our DFT code, where the defect's forms at the wall's places differed, from each other's: 11 s on 16 vCPUs (Intel Xeon).", "r²SCAN+rVV10 elastic bands of one step of the wall, in our DFT code, with starts or steps proposed by the learned potential PET-MAD, 3 runs (219 atoms): 1,566 to 2,447 s each on 16 vCPUs (AMD EPYC).", "r²SCAN+rVV10 single points in our DFT code, with a search for lower electronic states, 2 runs (219 to 220 atoms): 1,422 to 3,001 s each on 16 vCPUs (AMD EPYC).", "r²SCAN single points in our DFT code, with a search for lower electronic states, 2 runs (219 to 220 atoms): 1,120 to 5,437 s each on 16 vCPUs (AMD EPYC, Intel Xeon).", "PBEsol single points in our DFT code, with a search for lower electronic states, 2 runs (219 to 220 atoms): 250 to 1,248 s each on 16 vCPUs (AMD EPYC, Intel Xeon).", "LDA single points in our DFT code, with a search for lower electronic states, 2 runs (219 to 220 atoms): 229 to 1,825 s each on 16 vCPUs (AMD EPYC, Intel Xeon).", "HSE06 single points in our DFT code, with a search for lower electronic states (220 atoms): 3,948 s on 32 vCPUs (AMD EPYC).", "HSE06 single points in our DFT code, with a search for lower electronic states (219 atoms): 271 s on one H100."]}